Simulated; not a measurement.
{"material": "YNi2Al3", "space_group": "P6/mmm (191)", "method": "Plane-wave PAW DFT in our DFT code, on a perfect, fully ordered crystal, which may really be disordered, or stable only at another pressure or temperature. The main method, r²SCAN, relaxed it at 0 K within its space group, and searched its primitive cell for a lower electronic or magnetic state. Its Fermi surface is in r²SCAN, PBEsol, LAK (the meta-GGA of Lebeda, Aschebrock and Kümmel), HSE06 and r²SCAN with spin–orbit coupling, all from that structure and any moments, with no further search. Spin–orbit coupling is left out unless it's named. The interpolated bands were cut into sheets at a row of energies, for a thermal mean at 295 K, and Chambers's formula was summed over the electrons' semiclassical orbits on them, without magnetic breakdown. Except in any section on phonons, the scattering isn't calculated. Every state is assumed to have either the same mean free path λ or the same relaxation time, whose size then cancels from the weak-field Hall coefficient. In r²SCAN, PBEsol, LAK, HSE06 and r²SCAN with spin–orbit coupling the sheets are the program's coarser ones, since the run with the usual ones failed. The Hall tensors for assumed scattering in r²SCAN, PBEsol, LAK, HSE06 and r²SCAN with spin–orbit coupling, at 295 K, and any bands' parts of them, come instead from further runs, in which our own code summed the weak-field limit of Chambers's formula over the sheets' triangles, with no orbits. Those sheets were cut at the usual accuracy, though in LAK and r²SCAN with spin–orbit coupling without the program's optional refinement.", "definitions": "The Hall tensor R is that of E = (R B) × J, and is negative for electrons. Its mean is a third of its trace. The Hall density is 1/|eR|, from that mean, and counts the carriers only for a single round pocket. ρλ is the resistivity times an equal path, and its mean is that of the mean conductivity. The Hall mobility is the size of the mean R over the mean resistivity, so in an anisotropic metal it mixes directions. It's left out where the anisotropy is extreme, or puts it above the mobility for every choice of axes. The ballistic conductance is per area of the named plane. x lies along a, y in the plane of a and b, and z at right angles to both.", "tests": "Our tests, as shares of a Hall tensor's largest component (or of 0.5e-10 m³/C, if that is more), for assumed scattering: in the main method, finer meshes and sheets moved about 4,000 metals' tensors at 0 K by a median 0.3%, about one in 100 by over 10%, and the worst by 56%. Our own sum over the triangles stands in for the orbits where the usual sheets failed, where ρλ differs over tenfold between directions, or where the tensors at 0 and 295 K lie very far apart. In PBEsol, VASP with BoltzTraP2 repeated 131 cells of up to 8 atoms within a median 2.5% for equal paths and 5% for equal times, though a tenth were over about 20% off, and the worst 73%. The finer settings moved the mean transverse magnetoresistance at 100 T nm by a median 0.3% of itself and up to 20%, where it's over 0.001%. HSE06's k-mesh is twice as coarse as the others', and neither it nor the phonons' meshes were tested.", "lab_check": "Our Hall coefficients missed their lab check, which was fixed beforehand for equal paths. In 15 nonmagnetic compounds at room temperature, two of them silicides and none an aluminide, the main method's differed from the measured ones by a median 59%, with one sign wrong, and 5 of 14 elements' signs were wrong too. For equal times the compounds' differed by 57%, with no sign wrong. With the phonons' own scattering they differed by 39%, with no sign wrong, in the 14 that gave a value. Most of the measurements are of films or were read off figures, and three doubtful ones were left out. Other studies of three of our worst misses, which we looked for only afterwards, differ from those used by up to tenfold and lie nearer to ours, so these figures may overstate our errors up to twofold.", "doubts": ["Some of these results are doubtful; see the notes after them."], "with_the_phonons'_scattering": "Its phonons weren't calculated, so its stability is unchecked too.", "Hall_coefficient_at_295_K_for_assumed_scattering_1e-10_m3_C": {"r²SCAN": {"equal_mean_free_paths": {"field along a": 1.53, "field along c": -10.9, "mean": -2.62}, "equal_relaxation_times": {"field along a": 3.16, "field along c": -1.6, "mean": 1.57}}, "PBEsol": {"equal_mean_free_paths": {"field along a": 1.87, "field along c": -9.38, "mean": -1.88}, "equal_relaxation_times": {"field along a": 3.4, "field along c": 0.645, "mean": 2.48}}, "LAK": {"equal_mean_free_paths": {"field along a": 1.21, "field along c": -12.3, "mean": -3.28}, "equal_relaxation_times": {"field along a": 3.35, "field along c": -2.37, "mean": 1.45}}, "HSE06": {"equal_mean_free_paths": {"field along a": 2.44, "field along c": -9.99, "mean": -1.7}, "equal_relaxation_times": {"field along a": 3.93, "field along c": -1.12, "mean": 2.25}}, "r²SCAN with spin–orbit coupling": {"equal_mean_free_paths": {"field along a": 1.65, "field along c": -10.8, "mean": -2.48}, "equal_relaxation_times": {"field along a": 3.4, "field along c": -1.28, "mean": 1.84}}}, "its_mean_for_equal_paths": {"sign": "All 5 methods with a value have it negative, though they share that assumption.", "range_across_methods_1e-10_m3_C": 1.58, "as_percent_of_their_mean_size": 66.0, "equal_times_give_the_opposite_sign_in": ["r²SCAN", "PBEsol", "LAK", "HSE06", "r²SCAN with spin–orbit coupling"]}, "by_band_in_r²SCAN_for_equal_paths": {"about": "The bands near the Fermi level, upwards in energy, but for those with next to no part. Two that a screw axis sticks together on a face of the zone count as one.", "bands": [{"percent_of_the_conductivity": 15.4, "part_of_the_mean_Hall_coefficient_1e-10_m3_C": 2.27}, {"percent_of_the_conductivity": 32.2, "part_of_the_mean_Hall_coefficient_1e-10_m3_C": 0.85}, {"percent_of_the_conductivity": 16.9, "part_of_the_mean_Hall_coefficient_1e-10_m3_C": -0.777}, {"percent_of_the_conductivity": 19.3, "part_of_the_mean_Hall_coefficient_1e-10_m3_C": -0.436}, {"percent_of_the_conductivity": 15.8, "part_of_the_mean_Hall_coefficient_1e-10_m3_C": -4.34}, {"percent_of_the_conductivity": 0.4, "part_of_the_mean_Hall_coefficient_1e-10_m3_C": -0.182}]}, "magnetoresistance": {"about": "The rise of the resistivity in a field, in % and to no finer than 0.001, for equal paths. It depends only on the field times the path. A mean is over fields and currents along x, y and z. These values have no lab check.", "transverse_mean": {"r²SCAN": {"100 T nm": 6.3, "1000 T nm": 100.0}, "PBEsol": {"100 T nm": 6.5, "1000 T nm": 96.0}, "LAK": {"100 T nm": 5.9, "1000 T nm": 100.0}, "HSE06": {"100 T nm": 5.7, "1000 T nm": 96.0}, "r²SCAN with spin–orbit coupling": {"100 T nm": 6.0, "1000 T nm": 100.0}}, "longitudinal_mean": {"r²SCAN": {"100 T nm": 2.8, "1000 T nm": 32.0}, "PBEsol": {"100 T nm": 2.9, "1000 T nm": 32.0}, "LAK": {"100 T nm": 2.6, "1000 T nm": 30.0}, "HSE06": {"100 T nm": 2.5, "1000 T nm": 28.0}, "r²SCAN with spin–orbit coupling": {"100 T nm": 2.6, "1000 T nm": 31.0}}, "in_r²SCAN_at_100_T_nm": {"field along x": {"current along x": 3.7, "current along y": 7.5, "current along z": 3.6}, "field along y": {"current along x": 7.6, "current along y": 3.4, "current along z": 3.5}, "field along z": {"current along x": 7.8, "current along y": 7.8, "current along z": 1.3}}}, "Fermi_surface": {"r²SCAN": {"rho_lambda_1e-16_ohm_m2": {"along a": 19.2, "along c": 14.1, "mean": 17.1}, "mean_speed_1e5_m_s": 5.67, "ballistic_conductance_1e15_S_m2": {"(0001)": 0.461, "(10-10)": 0.392, "(11-20)": 0.39, "(10-11)": 0.473}}, "PBEsol": {"rho_lambda_1e-16_ohm_m2": {"along a": 19.4, "along c": 14.1, "mean": 17.2}, "mean_speed_1e5_m_s": 5.38, "ballistic_conductance_1e15_S_m2": {"(0001)": 0.463, "(10-10)": 0.391, "(11-20)": 0.389, "(10-11)": 0.472}}, "LAK": {"rho_lambda_1e-16_ohm_m2": {"along a": 19.9, "along c": 14.2, "mean": 17.5}, "mean_speed_1e5_m_s": 5.6, "ballistic_conductance_1e15_S_m2": {"(0001)": 0.457, "(10-10)": 0.381, "(11-20)": 0.379, "(10-11)": 0.467}}, "HSE06": {"rho_lambda_1e-16_ohm_m2": {"along a": 20.6, "along c": 15.6, "mean": 18.6}, "mean_speed_1e5_m_s": 6.86, "ballistic_conductance_1e15_S_m2": {"(0001)": 0.416, "(10-10)": 0.367, "(11-20)": 0.364, "(10-11)": 0.433}}, "r²SCAN with spin–orbit coupling": {"rho_lambda_1e-16_ohm_m2": {"along a": 19.5, "along c": 14.1, "mean": 17.3}, "mean_speed_1e5_m_s": 5.61, "ballistic_conductance_1e15_S_m2": {"(0001)": 0.461, "(10-10)": 0.388, "(11-20)": 0.386, "(10-11)": 0.471}}}, "at_0_K": {"Hall_coefficient_1e-10_m3_C": {"r²SCAN": {"equal_mean_free_paths": {"field along a": 1.34, "field along c": -11.7, "mean": -3.02}, "equal_relaxation_times": {"field along a": 3.8, "field along c": -1.66, "mean": 1.98}}}, "largest_change_of_a_component_with_finer_meshes_and_sheets_in_r²SCAN": {"equal_mean_free_paths": {"1e-10_m3_C": 0.04, "percent_of_the_largest_component": 0.3}, "equal_relaxation_times": {"1e-10_m3_C": 0.035, "percent_of_the_largest_component": 0.9}}}, "copper_calculated_likewise": {"Hall_coefficient_at_295_K_1e-10_m3_C": {"with_the_phonons'_scattering": {"r²SCAN": -0.399, "PBEsol": -0.389, "RPBE": -0.477}, "equal_mean_free_paths": {"r²SCAN": -0.357, "PBEsol": -0.358, "LAK": -0.35, "HSE06": -0.375}, "equal_relaxation_times": {"r²SCAN": -0.452, "PBEsol": -0.453, "LAK": -0.444, "HSE06": -0.472}}, "transverse_magnetoresistance_at_100_T_nm_percent": {"r²SCAN": 0.027, "PBEsol": 0.027, "LAK": 0.027, "HSE06": 0.028}}, "structure_in_r²SCAN": {"conventional_cell": {"lengths_A": [8.9777, 8.9777, 4.0455], "angles_deg": [90.0, 90.0, 120.0]}, "primitive_vectors_A": [[8.9777, 0.0, 0.0], [-4.4889, 7.7749, 0.0], [0.0, 0.0, 4.0455]], "fractional_sites": [["Y", 0.0, 0.0, 0.0], ["Y", 0.3333, 0.6667, 0.5], ["Y", 0.6667, 0.3333, 0.5], ["Ni", 0.1809, 0.3618, 0.0], ["Ni", 0.6382, 0.8191, 0.0], ["Ni", 0.1809, 0.8191, 0.0], ["Ni", 0.8191, 0.6382, 0.0], ["Ni", 0.3618, 0.1809, 0.0], ["Ni", 0.8191, 0.1809, 0.0], ["Al", 0.5, 0.0, 0.0], ["Al", 0.0, 0.5, 0.0], ["Al", 0.5, 0.5, 0.0], ["Al", 0.2969, 0.0, 0.5], ["Al", 0.0, 0.2969, 0.5], ["Al", 0.7031, 0.7031, 0.5], ["Al", 0.7031, 0.0, 0.5], ["Al", 0.0, 0.7031, 0.5], ["Al", 0.2969, 0.2969, 0.5]]}, "notes_on_the_results": {"doubts": ["In HSE06 the program warned of a possible lower state, with a gap or unpaired spins, though true metals can get that warning too. None was searched for.", "The mean Hall coefficient's sign depends on the scattering: r²SCAN's for equal paths is the opposite of that for equal times, and so may be wrong."]}, "run_times": ["r²SCAN relaxation of the crystal, with a search for lower electronic states, in our DFT code (18 atoms): 239 s on 32 vCPUs (AMD EPYC 9755).", "r²SCAN Fermi sheets at 295 K, with their orbits in a magnetic field, in our DFT code, in which at least one calculation stopped for want of memory: 80 s on 16 vCPUs (Intel Xeon).", "r²SCAN Fermi sheets at 295 K, with their orbits in a magnetic field, in our DFT code (18 atoms): 354 s on 16 vCPUs (Intel Xeon).", "r²SCAN Fermi sheets at 0 K, with their orbits in a magnetic field, in our DFT code, 2 runs (18 atoms): 93 to 105 s each on 16 vCPUs (Intel Xeon).", "PBEsol Fermi sheets at 295 K, with their orbits in a magnetic field, in our DFT code, in which at least one calculation stopped for want of memory: 154 s on 16 vCPUs (Intel Xeon).", "PBEsol Fermi sheets at 295 K, with their orbits in a magnetic field, in our DFT code (18 atoms): 132 s on 16 vCPUs (AMD EPYC).", "LAK Fermi sheets at 295 K, with their orbits in a magnetic field, in our DFT code, in which at least one calculation stopped for want of memory: 67 s on 16 vCPUs (AMD EPYC).", "LAK Fermi sheets at 295 K, with their orbits in a magnetic field, in our DFT code (18 atoms): 110 s on 16 vCPUs (AMD EPYC).", "HSE06 Fermi sheets at 295 K, with their orbits in a magnetic field, in our DFT code, in which at least one calculation stopped for want of memory: 133 s on 16 vCPUs (AMD EPYC).", "HSE06 Fermi sheets at 295 K, with their orbits in a magnetic field, in our DFT code (18 atoms): 233 s on 16 vCPUs (Intel Xeon).", "r²SCAN with spin–orbit coupling Fermi sheets at 295 K, with their orbits in a magnetic field, in our DFT code, in which at least one calculation stopped for want of memory, 2 runs: 105 to 298 s each on 16 vCPUs (AMD EPYC).", "r²SCAN with spin–orbit coupling Fermi sheets at 295 K, with their orbits in a magnetic field, in our DFT code (18 atoms): 121 s on 32 vCPUs (Intel Xeon).", "r²SCAN Fermi sheets at 295 K, for the sum over their triangles, in our DFT code, in which at least one calculation stopped for want of memory, 2 runs: 54 to 121 s each on 16 vCPUs (AMD EPYC, Intel Xeon).", "r²SCAN Fermi sheets at 295 K, for the sum over their triangles, in our DFT code, 2 runs (18 atoms): 133 to 615 s each on 32 vCPUs (AMD EPYC).", "PBEsol Fermi sheets at 295 K, for the sum over their triangles, in our DFT code, in which at least one calculation stopped for want of memory, 2 runs: 52 to 179 s each on 16 vCPUs (AMD EPYC, Intel Xeon).", "PBEsol Fermi sheets at 295 K, for the sum over their triangles, in our DFT code, 2 runs (18 atoms): 58 to 467 s each on 32 vCPUs (AMD EPYC).", "LAK Fermi sheets at 295 K, for the sum over their triangles, in our DFT code, in which at least one calculation stopped for want of memory: 52 s on 16 vCPUs (AMD EPYC).", "LAK Fermi sheets at 295 K, for the sum over their triangles, in our DFT code (18 atoms): 56 s on 32 vCPUs (AMD EPYC).", "HSE06 Fermi sheets at 295 K, for the sum over their triangles, in our DFT code, in which at least one calculation stopped for want of memory, 2 runs: 100 to 173 s each on 16 vCPUs (AMD EPYC, Intel Xeon).", "HSE06 Fermi sheets at 295 K, for the sum over their triangles, in our DFT code, 2 runs (18 atoms): 90 to 635 s each on 32 vCPUs (AMD EPYC).", "r²SCAN with spin–orbit coupling Fermi sheets at 295 K, for the sum over their triangles, in our DFT code, in which at least one calculation stopped for want of memory: 181 s on 16 vCPUs (AMD EPYC).", "r²SCAN with spin–orbit coupling Fermi sheets at 295 K, for the sum over their triangles, in our DFT code, in which at least one calculation stopped for want of memory: 72 s on 32 vCPUs (AMD EPYC).", "r²SCAN with spin–orbit coupling Fermi sheets at 295 K, for the sum over their triangles, in our DFT code (18 atoms): 123 s on 32 vCPUs (AMD EPYC)."]}